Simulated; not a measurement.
{"formula": "YCu3Mn4O12", "space_group": "Im-3", "property": "orbital make-up of the electronic states", "method": {"name": "r²SCAN+U (U = 1.7 eV on Mn), with Löwdin's projections of the states", "program": "our DFT code", "known_error": "In our tests on eleven compounds of Cr to Ni, VASP's U, which acts on other orbitals than our DFT code's, gave the d states 1 to 9 points more of the valence edge, in one made the lowest empty state another band's, and moved the d states' centre up by up to 0.4 eV and the anion's p down by up to 0.6 in the five where those were compared, while another choice of orbitals often changes a share by 10 to 60% of itself."}, "notes": ["Our DFT code projects the states on free atoms' orbitals, made orthogonal by Löwdin's method, and our own script averages over energy, so counts and shares are approximate.", "A shell's centre is the mean energy of the middle 80% of its filled states, over all its element's atoms, and its marks are the means around their 10% and 90% points. Its count includes its share of the bonds, so a formally empty shell has one too.", "What a shell has below the lowest energy that is counted, as in the 2s bands of N, O and F, is left out, so its count can be short.", "Energies are from the Fermi level, and states are counted down to −12 eV. A shell may have gaps between its marks, so its centre is a mean and needn't be a level. Weight in a distant band can pull a mark far out, and the centre too.", "The U lowers the filled states of the shell that it acts on and raises the empty ones, so these figures depend on its size.", "Densities of states are of both spins, and are converged to about 5%, except beside narrow peaks and in dips. Those at the Fermi level are averaged over about 0.1 eV, so beside a steep edge they take in its tail.", "The rest of the states lies in shells that aren't named, such as most elements' outer s, or in no orbital, as between the atoms. Most metals' empty p shells aren't projected on, so their neighbours' counts and shares take in part of that weight.", "The d shell of Y is wide enough to take in part of the neighbours' states, so its weight in the filled states and at the Fermi level can be too high.", "The remaining notes are on the crystal's structure and ground state.", "r²SCAN binds monovalent Cu in oxides too weakly against divalent Cu and the metal, by about 0.1 eV for each Cu atom in our test against measurement. So it makes Cu₂O unstable against CuO and Cu, though the real one is stable.", "r²SCAN+U can choose the wrong magnetic order, or give one to a crystal that really has none."], "caution": "The crystal's structure or ground state is in some doubt; see the notes after the results.", "structure": {"cell": {"a": 7.256}, "sites": [["Y", "2a", 0, 0, 0], ["Cu", "6b", 0, 0.5, 0.5], ["Mn", "8c", 0.25, 0.25, 0.25], ["O", "24g", 0, 0.1772, 0.298]], "relaxed_in": "r²SCAN+U (U = 1.7 eV on Mn)", "starting_structure": "a measured one from the Crystallography Open Database"}, "values": {"filled_shells": {"Y 4d": {"electrons_per_atom": 1.1, "centre_eV": -4.35, "lower_mark_eV": -7.0, "upper_mark_eV": -1.8}, "Cu 3d": {"electrons_per_atom": 9.2, "centre_eV": -2.7, "lower_mark_eV": -5.4, "upper_mark_eV": -1.4}, "Mn 3d": {"electrons_per_atom": 4.8, "centre_eV": -4.99, "lower_mark_eV": -7.1, "upper_mark_eV": -2.0}, "O 2p": {"electrons_per_atom": 5.0, "centre_eV": -4.33, "lower_mark_eV": -6.9, "upper_mark_eV": -1.7}}, "states_at_the_fermi_level_per_eV_per_atom": 0.17, "mean_states_per_eV_per_atom_in_ranges_from_the_fermi_level": {"−1.5 to 0 eV": 0.26, "−0.3 to 0 eV": 0.14, "0 to 0.3 eV": 0.2, "0 to 1.5 eV": 0.18}, "shares_at_the_fermi_level_percent": {"Mn 3d": 51, "O 2p": 30, "Cu 3d": 9, "the rest": 10}, "states_at_the_fermi_level_per_eV_per_atom_of_its_element": {"Y 4d": 0.009, "Cu 3d": 0.1, "Mn 3d": 0.43, "O 2p": 0.083}}, "ground_state": {"method": "r²SCAN+U", "program": "our DFT code", "energy_above_hull_meV_per_atom": 11, "magnetic_order": "ferrimagnetic"}, "notes_on_the_results": {"notes": ["Within 1.5 eV of the Fermi level the density of states, per eV and atom and averaged over about 0.1 eV, is highest (0.66) at the lower end of that range. Within 1.5 eV of the Fermi level it is lowest (0.035) at −0.45 eV.", "The remaining notes are on the crystal's structure and ground state.", "The electrons with a U may settle in several states, and this is the lowest that a search found in this cell.", "The crystal comes out as a metal with its U, which suits insulators: a U favours moments, and an order of charges or orbitals that would open a gap can be missed."]}, "run_times": {"this_property": ["Our DFT code, r²SCAN+U single point with density of states (20 atoms, 7×7×7 k-mesh, 13×13×13 k-mesh for the density of states, spin-polarised): 39 s on 16 vCPUs (AMD EPYC)."]}}